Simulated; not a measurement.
{"formula": "AgRuBrCl6", "space_group": "P1", "property": "magnetic ground state among collinear orders", "method": {"name": "r²SCAN+rVV10", "program": "dft", "known_error": "On insulators without a U in our tests, it told rightly whether a magnet has a net moment or is an antiferromagnet in 124 of 135, missed measured ordered moments by 0.4 μB on average, and gave an order to 9 of 22 that really have none. Its competing phases and elements may have used any of our builds. Put on one zero, their energies agreed within 0.13 meV per atom in nine of ten, but about one magnetic run in fifty ended in another state."}, "notes": ["The moments are spins alone, and a site's is that within a sphere whose radius is about 0.4 of its atom's shortest bond. That holds only a third to three quarters of a 4d or 5d ion's spin.", "A label such as Cl3 counts that element's sites, in the structure's order.", "Without a U, the gap in r²SCAN+rVV10 of a compound with moments on an open d shell can be several times too narrow."], "caution": "Some of these results are doubtful; see the notes after them.", "values": {"magnetic_order": "ferromagnetic", "kind_of_order_is_decided_in_this_method": false, "net_moment_μB_per_formula_unit": 2.0, "magnetisation_T": 0.093, "site_moments_μB": {"Ag": 0.1, "Ru": 1.13, "Cl3": 0.11, "Cl2": 0.07, "Cl1": 0.08, "Cl6": 0.07}, "list_of_orders_from_another_structure_or_filling": [{"order": "spins opposed in half of the Ru–Ru pairs at 6.37 Å and none at 7.21 Å", "energy_meV_per_magnetic_atom": -4.8}, {"order": "parallel spins", "energy_meV_per_magnetic_atom": 0}, {"order": "spins opposed in all of the Ru–Ru pairs at 6.37 Å and none at 7.21 Å", "energy_meV_per_magnetic_atom": 3.4}, {"order": "spins opposed in none of the Ru–Ru pairs at 6.37 Å and all at 7.21 Å", "energy_meV_per_magnetic_atom": 9.2}]}, "structure": {"cell": {"a": 6.322, "b": 6.433, "c": 7.092, "alpha": 93.09, "beta": 93.52, "gamma": 118.58}, "sites": [["Ag", "1a", 0, 0, 0], ["Ru", "1a", 0.6392, 0.3584, 0.9701], ["Br", "1a", 0.794, 0.19, 0.4772], ["Cl", "1a", 0.3216, 0.0433, 0.7768], ["Cl", "1a", 0.3814, 0.3844, 0.1726], ["Cl", "1a", 0.6218, 0.6218, 0.7794], ["Cl", "1a", 0.6425, 0.0446, 0.142], ["Cl", "1a", 0.9405, 0.3453, 0.7943], ["Cl", "1a", 0.9619, 0.645, 0.176]], "relaxed_in": "r²SCAN+rVV10", "starting_structure": "a calculated one from the Alexandria database"}, "ground_state": {"method": "r²SCAN+rVV10", "program": "dft", "energy_above_hull_meV_per_atom": 62}, "notes_on_the_results": {"notes": ["Opposed spins lay about as low or lower in the rougher runs, and that order may not have been relaxed in the structure by which parallel spins then gained, so the kind of order isn't decided.", "By their coarse meshes of k-points, the list's energies can be several meV off.", "The runs in the list of orders had another structure, spin state or filling of the orbitals than the ground state, so their energies don't measure the coupling of its spins.", "The crystal's relaxation began in space group C2 with 9 atoms in the primitive cell, and didn't keep that symmetry.", "This is the lowest state found from 18 collinear starts. The list's distances and energies, per Ru, are from rougher runs with fewer k-points, on one structure from earlier in the search, far from the final one. With the two compared states relaxed and with the full k-points, the best other state lies 4.6 meV per Ru higher. The list leaves out further states, from +21 up.", "Parallel spins gain 20 meV per Ru by a distortion that changes the crystal's symmetry, to which an opposed order led, and the comparison allows for that.", "The ground state leaves out spin–orbit coupling, which is strong on Ru, and can change or remove the moments, and with them the order and any gap."]}}